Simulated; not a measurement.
{"what": "Modifying a surface, as before an etch: added HF, on Ge(110), with one H on each top Ge atom", "coverage": "2 HF molecules in the cell, which is 1.5 per nm², or 1/3 for each (1×1) cell of the unreconstructed face", "series": "The coverage changes, through 1, 2, 3, 4 and 6 in the cell.", "method": "Plane-wave PAW DFT in our DFT code, with a smooth cutoff centred on 570 eV, a Γ-centred 3×3 mesh, a dipole correction, and Gaussian smearing of 0.02 eV, extrapolated to zero. Slabs and gases were relaxed in r²SCAN+rVV10. RPBE, rev-vdW-DF2 and HSE06 are single points on the r²SCAN+rVV10 structures and lattice, and of those only rev-vdW-DF2 has dispersion. The cell keeps the untreated lattice, so a modified layer can be strained. Energies have no zero-point, thermal or spin–orbit terms, and none is a barrier. Each slab's energy had a search for lower electronic states, spin-polarised ones included (a lighter one in HSE06). Each gas is the lowest of a few shapes, in each functional's own lowest spin, which needn't be the measured ground state.", "starting_surface": "Ge₆₀H₂₄, over 135.8 Å². The slab was cut from the bulk crystal, with 5 atomic layers and an H-capped back. The lowest layer and its H are held.", "search": "Basin hopping with short anneals, on the learned potentials PET-MAD-XS and PET-MAD-S (1.6), which have no spin, tried 5,681 structures, with the added atoms on the surface, in its bonds and beneath it. From the lowest, 400 more were tried on another learned potential. The lowest structures on like materials, at a neighbouring coverage (after a further search), with other added elements and at a lower coverage (with whole molecules added) were also tried here, first on a learned potential. The structure shown was missed by this coverage's own search, and made by adding whole molecules to a lower coverage's lowest. The surface's own atoms could move, but none was added or lost. A structure didn't count if a molecule had come off (but for a hydride that hydrogen bonds hold), if two like added atoms had bonded, if one lay among the held atoms, or if it stood over 6 Å above the starting top. DFT calculated 25 of them and relaxed 23, with PET-MAD-S choosing the optimiser's steps. The lowest in this cell needn't be the real surface's form, nor one that it can reach.", "known_errors": "This kind's check against measurements passed for structures, and missed for energies and levels. In r²SCAN+rVV10, 25 bond lengths of adatoms on metals, Si and Ge were off by a mean 1.3% (0.03 Å), and the commonest site was right in all 30 layers, though for I on Ni(100) the lowest structure was a rebuilt one, and not the measured overlayer. It overbound H, O, Cl and I on metals by a mean 12% of the bond to the free atom (0.41 eV in 14 cases, against a mark of 8%), and by 28% in the four with a halogen. On those 14, rev-vdW-DF2 erred by 12% and RPBE by 5%. They take the lowest calculated coverage, which can be below the measured one. In r²SCAN+rVV10, eight changes of a work function, ionisation energy or electron affinity were off by a mean 38% (0.51 eV, against a mark of 25%), and 11 of 12 measured signs were right. The largest error was 87% (2.6 eV), for O on diamond, where the search found a rebuilt layer that the real surface needn't have. No binding energy was checked on a semiconductor. Against nine measured enthalpies of reactions among main-group gases, the bare electronic energies were off by a mean 2% (0.16 eV) in r²SCAN+rVV10, 8% in RPBE, 5% in rev-vdW-DF2 and 2% in HSE06. Against four of tungsten's fluorides, which also lack spin–orbit coupling, r²SCAN+rVV10 overbound by a mean 7% (0.9 eV). Removal energies haven't been checked against measurements, and aren't etch rates. They can jump by several eV between coverages, with how well the hole heals. Of about 1,600 whose remaining atoms another calculation also reached, a fifth were over 10% lower with the rest in its lowest known form. RPBE's removal energies can be far below the others'. In one test each on Si, TiN and HfO₂, relaxing the slabs in RPBE at its own volume raised them by 1, 5 and 19% (up to 0.65 eV), which closed under a fifth of that difference. A second search, twice as hard and from another seed, ended over 0.05 eV a cell above or below the first in 3 of 78 plain overlayers, and in 33 of 76 rebuilt layers. Those 33 differed by a median 3% of the mean reaction energy (0.04 eV), and four by over 10%. On the same structures and one k-point, VASP differed from our DFT code by a mean 0.7% in both 173 reaction energies (0.01 eV) and 100 removal energies (0.03 eV). Lower structures can still have been missed. A rebuilt layer's shift of levels depends on the structure that its search ended in, which all the methods share. In 76 such layers a second search moved it by a mean 22% (0.24 eV) in r²SCAN+rVV10, and by up to 2 eV, with a change of sign. It moved 78 plain overlayers' shifts by a mean 4%, and seven of those by 0.05 to 0.5 eV.", "lowest_structure_in_r²SCAN+rVV10": "Back bonds broken in the cell: 1. Added atoms that lie beneath a neighbour, other than H on N, O or a halogen: 0. Atoms other than H, N, O, S and halogens that lie over 1.2 Å from the starting places that they best match: 1 Ge (up to 1.4 Å). Still whole: 1 of the 2 HF. A whole HF that only dispersion holds didn't count, and might be lower.", "reaction_energies_eV (negative is downhill)": [{"reaction": "HF(g) → HF(surface, split or whole)", "mean_from_the_starting_surface": {"r²SCAN+rVV10": -0.17, "RPBE": 0.03, "rev-vdW-DF2": -0.15, "HSE06": -0.02}, "methods_on_its_sign": "too near zero to tell", "mean_from_1_to_2_in_the_cell": {"r²SCAN+rVV10": -0.46, "RPBE": -0.31, "rev-vdW-DF2": -0.46, "HSE06": -0.37}}], "taking_off_an_atom": {"about": "The energy to take one atom of the surface into the gas, alone or with ligands from within 5 Å. PET-MAD-S ranked up to 12 unlike atoms that have enough within that reach, mostly with only their own and the nearest others, and DFT relaxed what the easiest of those left behind. That had no further search, so each value is an upper bound on its reaction's energy in this cell. A lone atom was taken from a modified site. Bonds and moves are net changes, since a like atom can drop into the hole. Only these products were tried.", "from_this_surface": [{"leaves_as": "GeF₂(g)", "its_unpaired_electrons_in_r²SCAN+rVV10": 0, "energy_eV": {"r²SCAN+rVV10": 1.0, "RPBE": 0.42, "rev-vdW-DF2": 0.78, "HSE06": 0.77}, "methods_on_the_sign": "they agree", "bonds_cut": {"Ge–Ge": 2, "Ge–H": 1, "F–H": 1}, "net_bonds_gained_by_the_rest": {"Ge–H": 2}, "its_ligands": "It had 1 of its 2 ligands, and took 1 from other atoms.", "atoms_tried": 3, "largest_move_of_the_rest_Å": 3.11}], "from_the_starting_surface": [{"leaves_as": "GeH(g)", "its_unpaired_electrons_in_r²SCAN+rVV10": 1, "energy_eV": {"r²SCAN+rVV10": 5.27, "RPBE": 4.0, "rev-vdW-DF2": 4.51, "HSE06": 5.09}, "methods_on_the_sign": "they agree", "bonds_cut": {"Ge–Ge": 3}, "net_bonds_gained_by_the_rest": {"Ge–Ge": 2}, "its_ligands": "It had 1 of its 1 ligand already.", "atoms_tried": 2, "largest_move_of_the_rest_Å": 1.29, "doubts": ["Some of these results are doubtful; see the notes after them."], "notes_on_the_results": {"doubts": ["It has little or no gap in r²SCAN+rVV10, and the mesh was chosen for a slab with one."]}}], "gave_no_value": ["GeHF"]}, "the_modified_layer": {"about": "All in r²SCAN+rVV10, as means over each group. For the surface's own atoms, two numbers are the values before and after the modification. Bonds are judged by distance. A back bond joins two of the starting surface's atoms, other than H and terminal groups, and counts as broken once it's 25% longer or another atom has gone into it. ICOHP (more negative for a stronger covalent bond, and not a bond energy) and the bond order ICOBI come from our DFT code's own, still provisional projection, and compare only between bonds of the same elements. Bader's charges are left out where their basins are in doubt. Löwdin's depend on the projection, and show only trends.", "added_atoms": [{"atoms": "1 F, bonded to 1 Ge", "height_over_those_Å": 1.53, "Bader_charge_e": -0.75, "Löwdin_charge_e": -0.49, "F–Ge": {"length_Å": 1.808, "ICOHP_eV": -5.93, "ICOBI": 0.57}}, {"atoms": "1 F, bonded to 1 H", "height_over_those_Å": 0.15, "Bader_charge_e": -0.78, "Löwdin_charge_e": -0.49, "F–H": {"length_Å": 0.941, "ICOHP_eV": -9.17, "ICOBI": 0.65}}, {"atoms": "1 H, bonded to 1 Ge", "height_over_those_Å": 1.25, "Bader_charge_e": -0.36, "Löwdin_charge_e": -0.08, "H–Ge": {"length_Å": 1.553, "ICOHP_eV": -5.84, "ICOBI": 0.86}}, {"atoms": "1 H, bonded to 1 F", "height_over_those_Å": -0.15, "Bader_charge_e": 0.74, "Löwdin_charge_e": 0.49, "H–F": {"length_Å": 0.941, "ICOHP_eV": -9.17, "ICOBI": 0.65}}], "lowest_and_highest_added_atom_over_the_starting_top_Å": [-2.06, 1.88], "mean_distance_to_the_nearest_like_added_atom_Å": {"F": 2.57, "H": 5.36}, "the_surface's_atoms": [{"atoms": "1 Ge, bonded to 1 F of the added atoms", "rise_Å": 1.06, "Bader_charge_e": [0.31, 0.93], "change_of_Löwdin_charge_e": 0.53, "back_bonds_an_atom": {"before": 3.0, "kept": 2.0, "broken": 1.0}, "kept_back_bonds": {"to": "Ge", "length_Å": [2.431, 2.447], "ICOHP_eV": [-5.32, -5.38], "ICOBI": [0.921, 0.894]}}, {"atoms": "1 Ge, bonded to 1 H of the added atoms", "rise_Å": -0.08, "Bader_charge_e": [0.0, 0.29], "change_of_Löwdin_charge_e": 0.09, "back_bonds_an_atom": {"before": 4.0, "kept": 3.0, "broken": 1.0}, "kept_back_bonds": {"to": "Ge", "length_Å": [2.447, 2.437], "ICOHP_eV": [-5.27, -5.32], "ICOBI": [0.892, 0.905]}}], "broken_back_bonds_in_the_cell": 1, "held_by_hydrogen_bonds_alone": {"HF": 1}}, "levels_eV": {"about": "The edges are the highest filled and lowest empty levels on the mesh, from the vacuum over the top face. The whole slab's are often states of its untreated back, so the upper half's take only levels with a third or more of their weight above about the starting slab's middle, and can jump by 1 eV or more as a level crosses that share. They are a thin slab's, which may be surface states, and aren't the bulk's ionisation energy or electron affinity.", "edges": {"r²SCAN+rVV10": {"before": {"whole_slab": [-4.43, -3.41], "upper_half": [-4.43, -3.41]}, "after": {"whole_slab": [-5.07, -4.05], "upper_half": [-5.07, -4.05]}}, "HSE06": {"before": {"whole_slab": [-4.59, -3.19], "upper_half": [-4.59, -3.19]}, "after": {"whole_slab": [-5.25, -3.84], "upper_half": [-5.25, -3.84]}}}, "rise_of_the_vacuum_level_over_the_held_atoms'_potential": {"r²SCAN+rVV10": 0.63, "RPBE": 0.61, "rev-vdW-DF2": 0.62, "HSE06": 0.65}}, "other_structures": {"others_that_r²SCAN+rVV10_relaxed_to_within_0.01_to_0.2_eV_a_cell": 4, "some_with_other_sites_or_bonds (which needn't be the next lowest)": [{"r²SCAN+rVV10_energy_above_this_one_eV_a_cell": 0.03, "added_atoms": "2 H bonded to 1 Ge; 1 F bonded to 1 Ge; 1 F bonded to 1 H. Broken bonds of the surface's own: 1."}, {"r²SCAN+rVV10_energy_above_this_one_eV_a_cell": 0.11, "added_atoms": "2 F bonded to 1 Ge; 2 H bonded to 1 Ge. Broken bonds of the surface's own: 3. New ones: 1."}, {"r²SCAN+rVV10_energy_above_this_one_eV_a_cell": 0.21, "added_atoms": "2 F bonded to 1 Ge; 2 H bonded to 1 Ge. Broken bonds of the surface's own: 2."}]}, "structure": {"about": "Relaxed in r²SCAN+rVV10, in Cartesian Å, and without its 48 deepest atoms.", "cell": [[12.0, 0.0, 0.0], [0.0, 11.313, 0.0], [0.0, 0.0, 30.0]], "added": ["F 10.55 4.61 14.32", "H 11.08 5.37 14.18", "F 11.97 6.68 13.79", "H 0.00 9.05 10.39"], "others": ["H 11.99 9.06 12.82", "H 7.98 3.70 12.47", "H 3.97 9.37 12.46", "H 4.02 3.68 12.46", "H 8.02 9.38 12.46", "H 6.00 6.23 12.46", "H 10.01 0.53 12.45", "H 6.00 0.53 12.45", "H 0.03 3.73 12.45", "H 2.00 0.52 12.44", "H 2.55 5.85 12.36", "H 9.42 5.85 12.34", "Ge 11.98 7.64 12.25", "Ge 2.12 6.89 11.31", "Ge 9.86 6.90 11.30", "Ge 10.01 1.45 11.22", "Ge 8.00 2.82 11.21", "Ge 0.01 2.82 11.21", "Ge 3.97 8.48 11.21", "Ge 8.01 8.49 11.20", "Ge 6.00 7.12 11.20", "Ge 2.00 1.43 11.20", "Ge 4.01 2.80 11.20", "Ge 6.01 1.42 11.19", "Ge 6.00 5.66 9.24", "Ge 6.00 11.30 9.23", "Ge 9.99 0.03 9.23", "Ge 8.00 4.24 9.23", "Ge 4.00 4.24 9.23", "Ge 0.00 4.23 9.22", "Ge 3.99 9.90 9.22", "Ge 1.99 5.65 9.22", "Ge 8.01 9.90 9.22", "Ge 2.01 0.02 9.22", "Ge 10.01 5.65 9.22", "Ge 12.00 9.96 9.13"]}, "run_times": ["r²SCAN+rVV10 relaxation of the starting surface in our DFT code, with other functionals' single points (84 atoms): 1,181 s on 16 vCPUs (AMD EPYC).", "r²SCAN+rVV10 relaxations of a gas in our DFT code, with other functionals' single points, 3 runs (2 to 3 atoms): 582 to 1,851 s each on 8 vCPUs (AMD EPYC).", "relaxations with the treatment undone, on the learned potential PET-MAD-S (1.6): 38 s on 16 vCPUs (AMD EPYC 9755).", "r²SCAN+rVV10 relaxations of the surfaces that products leave behind, in our DFT code, with other functionals' single points, 2 runs (82 to 85 atoms): 1,580 to 5,321 s each on 16 vCPUs (AMD EPYC, AMD EPYC 9755).", "HSE06 single points in our DFT code, from r²SCAN+rVV10's states, 2 runs (84 to 88 atoms): 108 to 120 s each on one H100.", "a look for atoms to remove, on the learned potential PET-MAD-S (1.6), 2 runs: 17 to 38 s each on 16 vCPUs (AMD EPYC 9755, Intel Xeon).", "basin hopping on the learned potentials PET-MAD-XS and PET-MAD-S (1.6), 4 runs (88 atoms): 649 to 1,162 s each on 16 vCPUs (AMD EPYC, Intel Xeon).", "random changes to structures, with no calculation, 2 runs: 6 to 7 s each on 4 vCPUs (AMD EPYC).", "relaxations with a learned potential, and not DFT, 4 runs (88 atoms): 2 to 24 s each on one shared H100.", "r²SCAN+rVV10 relaxations of a coverage's candidates in our DFT code, with other functionals' single points, 3 runs (88 atoms): 2,297 to 4,179 s each on 16 vCPUs (AMD EPYC, AMD EPYC 9755)."]}